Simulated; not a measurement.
{"material": "Pd(001) on O-ended PtCoO₂(0001) (delafossite structure)", "family": "metal films on metallic oxides", "design": {"metal": "Pd(001)", "substrate": "PtCoO2(0001):O"}, "interface": "Pd(001) on O-ended PtCoO₂(0001) (delafossite structure)", "metal_structure": "fcc", "model": "A clean film on a clean face, at 0 K. It is strained to a common cell with at least six of its atoms to a layer, and never to a smaller one or a multiple of that, even where the two lattices match, so it usually meets the face at many different sites. The work of adhesion is the work to part them, or twice the metal's surface energy if that is less. The contact angle follows from it by the Young–Dupré equation.", "method": "r²SCAN+rVV10 with PAW at 450 eV, in the DFT code. The learned potential PET-MAD searched for the face's reconstruction and the film's placing, and DFT relaxed the lowest that it found, with the ceramic's lower half held and the film's outer layers rigid. There is no dipole correction. Each material's crystal and surface energy, and an insulator's band edges, were calculated once beforehand, and aren't among this design's timed runs.", "check_against_measurements": {"summary": "No measurement of wetting was found for these crystals, so the values are unchecked. On insulating oxides and halides, the same method's changes were 0.73 J/m² off, against 0.84 for predicting none.", "properties": {}}, "warnings": ["This face's ending names its highest atoms, or an ionic crystal's highest cation, which needn't make up its whole outer plane."], "caution": "Some of these results are doubtful; see the notes after them.", "work_of_adhesion_J_per_m2": 2.44, "work_to_part_J_per_m2": 2.44, "work_to_part_before_sides_relax_J_per_m2": 2.64, "work_to_part_by_PET_MAD_J_per_m2": 1.62, "contact_angle_degrees": 81, "metal_surface_energy_J_per_m2": 2.1, "ceramic_surface_energy_mean_of_both_faces_J_per_m2": 2.87, "first_layer_above_highest_ceramic_atom_angstrom": 2.0, "first_layer_to_nearest_ceramic_atom": {"Pd–Pt": {"least_angstrom": 5.96, "mean_angstrom": 6.04}, "Pd–O": {"least_angstrom": 2.06, "mean_angstrom": 2.21}, "Pd–Co": {"least_angstrom": 3.0, "mean_angstrom": 3.17}}, "in_the_top_angstrom_of_a_cell_of_the_bare_face": "1 O and 1 Co", "area_angstrom2": 82.1, "film_principal_strains": [0.0216, -0.0348], "angle_as_laid_between_film_shortest_in_plane_bond_and_face_shortest_repeat_degrees": 13.9, "k_mesh": [3, 3, 1], "crystals": ["PtCoO₂ is indexed in R-3m, with a = 2.811 Å, c = 17.763 Å, as DFT relaxed it. It started from the Materials Project's entry mp-19210, which PET-MAD relaxed first."], "structure_relaxed_by_PET_MAD": {"cell_angstrom": [[-8.434, 0.0, 0.0], [2.811, -9.739, 0.0], [0.0, 0.0, 28.876]], "elements": ["Pt", "Pt", "Pt", "Pt", "Pt", "Pt", "Pt", "Pt", "Pt", "Pt", "Pt", "Pt", "O", "O", "O", "O", "O", "O", "O", "O", "O", "O", "O", "O", "Co", "Co", "Co", "Co", "Co", "Co", "Co", "Co", "Co", "Co", "Co", "Co", "O", "O", "O", "O", "O", "O", "O", "O", "O", "O", "O", "O", "Pt", "Pt", "Pt", "Pt", "Pt", "Pt", "Pt", "Pt", "Pt", "Pt", "Pt", "Pt", "O", "O", "O", "O", "O", "O", "O", "O", "O", "O", "O", "O", "Co", "Co", "Co", "Co", "Co", "Co", "Co", "Co", "Co", "Co", "Co", "Co", "O", "O", "O", "O", "O", "O", "O", "O", "O", "O", "O", "O", "Pd", "Pd", "Pd", "Pd", "Pd", "Pd", "Pd", "Pd", "Pd", "Pd", "Pd", "Pd", "Pd", "Pd", "Pd", "Pd", "Pd", "Pd", "Pd", "Pd", "Pd", "Pd", "Pd", "Pd", "Pd", "Pd", "Pd", "Pd", "Pd", "Pd", "Pd", "Pd", "Pd", "Pd", "Pd", "Pd", "Pd", "Pd", "Pd", "Pd", "Pd", "Pd", "Pd", "Pd"], "positions_angstrom": [[-2.809, -6.499, 5.5], [-4.215, -4.064, 5.5], [-5.621, -1.63, 5.5], [0.002, -6.499, 5.5], [-1.404, -4.064, 5.5], [-2.809, -1.63, 5.5], [-1.404, -8.934, 5.5], [-5.621, -6.499, 5.5], [-7.026, -4.064, 5.5], [0.002, -1.63, 5.5], [1.408, -8.934, 5.5], [-4.215, -8.934, 5.5], [-2.811, -6.492, 7.541], [-4.216, -4.057, 7.541], [-5.622, -1.623, 7.541], [0.001, -6.492, 7.541], [-1.405, -4.057, 7.541], [-2.811, -1.623, 7.541], [-1.405, -8.927, 7.541], [-5.622, -6.492, 7.541], [-7.028, -4.057, 7.541], [0.001, -1.623, 7.541], [1.406, -8.927, 7.541], [-4.216, -8.927, 7.541], [-4.216, -7.304, 8.509], [-5.622, -4.869, 8.509], [-7.028, -2.434, 8.509], [-1.405, -7.304, 8.509], [-2.811, -4.869, 8.509], [-4.216, -2.434, 8.509], [-2.811, -9.738, 8.509], [1.406, -7.304, 8.509], [0.001, -4.869, 8.509], [-1.405, -2.434, 8.509], [0.001, -9.738, 8.509], [-5.622, -9.738, 8.509], [-4.217, -5.681, 9.483], [-5.623, -3.246, 9.483], [-7.028, -0.812, 9.483], [-1.406, -5.681, 9.483], [-2.811, -3.246, 9.483], [-4.217, -0.812, 9.483], [-2.811, -8.116, 9.483], [1.406, -5.681, 9.483], [0.0, -3.246, 9.483], [-1.406, -0.812, 9.483], [0.0, -8.116, 9.483], [-5.623, -8.116, 9.483], [-4.21, -5.678, 11.493], [-5.622, -3.25, 11.491], [-7.042, -0.816, 11.491], [-1.4, -5.685, 11.487], [-2.809, -3.248, 11.49], [-4.229, -0.816, 11.487], [-2.819, -8.119, 11.488], [1.416, -5.685, 11.49], [-0.0, -3.251, 11.491], [-1.412, -0.812, 11.488], [-0.005, -8.12, 11.485], [-5.623, -8.11, 11.49], [-4.194, -5.669, 13.486], [-5.617, -3.248, 13.482], [-7.054, -0.817, 13.481], [-1.391, -5.688, 13.474], [-2.802, -3.242, 13.48], [-4.24, -0.816, 13.472], [-2.823, -8.121, 13.474], [1.434, -5.684, 13.479], [0.003, -3.254, 13.482], [-1.416, -0.805, 13.474], [-0.006, -8.121, 13.468], [-5.617, -8.1, 13.478], [-2.791, -6.504, 14.449], [-4.204, -4.044, 14.459], [-5.645, -1.623, 14.452], [0.018, -6.507, 14.443], [-1.396, -4.066, 14.451], [-2.828, -1.605, 14.442], [-1.417, -8.932, 14.445], [-5.599, -6.486, 14.463], [-7.019, -4.067, 14.454], [-0.021, -1.624, 14.456], [1.399, -8.916, 14.444], [-4.228, -8.928, 14.454], [-4.17, -7.322, 15.428], [-5.593, -4.837, 15.422], [-7.066, -2.459, 15.412], [-1.378, -7.333, 15.407], [-2.782, -4.876, 15.399], [-4.23, -2.384, 15.413], [-2.854, -9.759, 15.415], [1.438, -7.294, 15.414], [0.017, -4.905, 15.404], [-1.434, -2.43, 15.393], [-0.013, -9.71, 15.404], [-5.653, -9.733, 15.416], [-0.655, -8.46, 17.428], [-4.156, -1.553, 17.446], [-1.61, -2.356, 17.451], [-2.542, -4.906, 17.455], [-3.282, -7.497, 17.454], [-3.808, -10.15, 17.468], [-5.106, -4.199, 17.462], [-5.946, -6.817, 17.469], [1.955, -9.495, 17.44], [-7.467, -3.004, 17.458], [0.03, -5.632, 17.439], [0.956, -7.605, 19.448], [0.248, -10.26, 19.396], [0.022, -1.375, 19.455], [-0.793, -4.013, 19.452], [-1.573, -6.686, 19.398], [-2.28, -9.345, 19.448], [-3.354, -3.202, 19.448], [-4.168, -5.846, 19.458], [-4.886, -8.482, 19.456], [-5.863, -2.279, 19.47], [-6.715, -4.937, 19.468], [-0.667, -8.475, 21.43], [-4.245, -1.392, 21.43], [-1.689, -2.278, 21.43], [-2.456, -4.934, 21.43], [-3.222, -7.59, 21.43], [-3.989, -10.246, 21.43], [-5.012, -4.048, 21.43], [-5.778, -6.704, 21.43], [1.889, -9.36, 21.43], [-7.567, -3.163, 21.43], [0.1, -5.819, 21.43], [0.995, -7.59, 23.376], [0.228, -10.246, 23.376], [-0.028, -1.392, 23.376], [-0.794, -4.048, 23.376], [-1.561, -6.704, 23.376], [-2.328, -9.36, 23.376], [-3.35, -3.163, 23.376], [-4.117, -5.819, 23.376], [-4.884, -8.475, 23.376], [-5.906, -2.278, 23.376], [-6.673, -4.934, 23.376]]}, "structure_relaxed_by_DFT": {"cell_angstrom": [[-8.434, 0.0, 0.0], [2.811, -9.739, 0.0], [0.0, 0.0, 28.876]], "elements": ["Pt", "Pt", "Pt", "Pt", "Pt", "Pt", "Pt", "Pt", "Pt", "Pt", "Pt", "Pt", "O", "O", "O", "O", "O", "O", "O", "O", "O", "O", "O", "O", "Co", "Co", "Co", "Co", "Co", "Co", "Co", "Co", "Co", "Co", "Co", "Co", "O", "O", "O", "O", "O", "O", "O", "O", "O", "O", "O", "O", "Pt", "Pt", "Pt", "Pt", "Pt", "Pt", "Pt", "Pt", "Pt", "Pt", "Pt", "Pt", "O", "O", "O", "O", "O", "O", "O", "O", "O", "O", "O", "O", "Co", "Co", "Co", "Co", "Co", "Co", "Co", "Co", "Co", "Co", "Co", "Co", "O", "O", "O", "O", "O", "O", "O", "O", "O", "O", "O", "O", "Pd", "Pd", "Pd", "Pd", "Pd", "Pd", "Pd", "Pd", "Pd", "Pd", "Pd", "Pd", "Pd", "Pd", "Pd", "Pd", "Pd", "Pd", "Pd", "Pd", "Pd", "Pd", "Pd", "Pd", "Pd", "Pd", "Pd", "Pd", "Pd", "Pd", "Pd", "Pd", "Pd", "Pd", "Pd", "Pd", "Pd", "Pd", "Pd", "Pd", "Pd", "Pd", "Pd", "Pd"], "positions_angstrom": [[-2.809, -6.499, 5.5], [-4.215, -4.064, 5.5], [-5.621, -1.63, 5.5], [0.002, -6.499, 5.5], [-1.404, -4.064, 5.5], [-2.809, -1.63, 5.5], [-1.404, -8.934, 5.5], [-5.621, -6.499, 5.5], [-7.026, -4.064, 5.5], [0.002, -1.63, 5.5], [1.408, -8.934, 5.5], [-4.215, -8.934, 5.5], [-2.811, -6.492, 7.541], [-4.216, -4.057, 7.541], [-5.622, -1.623, 7.541], [0.001, -6.492, 7.541], [-1.405, -4.057, 7.541], [-2.811, -1.623, 7.541], [-1.405, -8.927, 7.541], [-5.622, -6.492, 7.541], [-7.028, -4.057, 7.541], [0.001, -1.623, 7.541], [1.406, -8.927, 7.541], [-4.216, -8.927, 7.541], [-4.216, -7.304, 8.509], [-5.622, -4.869, 8.509], [-7.028, -2.434, 8.509], [-1.405, -7.304, 8.509], [-2.811, -4.869, 8.509], [-4.216, -2.434, 8.509], [-2.811, -9.738, 8.509], [1.406, -7.304, 8.509], [0.001, -4.869, 8.509], [-1.405, -2.434, 8.509], [0.001, -9.738, 8.509], [-5.622, -9.738, 8.509], [-4.217, -5.681, 9.483], [-5.623, -3.246, 9.483], [-7.028, -0.812, 9.483], [-1.406, -5.681, 9.483], [-2.811, -3.246, 9.483], [-4.217, -0.812, 9.483], [-2.811, -8.116, 9.483], [1.406, -5.681, 9.483], [0.0, -3.246, 9.483], [-1.406, -0.812, 9.483], [0.0, -8.116, 9.483], [-5.623, -8.116, 9.483], [-4.206, -5.673, 11.485], [-5.619, -3.244, 11.484], [-7.037, -0.811, 11.483], [-1.397, -5.68, 11.482], [-2.807, -3.242, 11.483], [-4.224, -0.81, 11.482], [-2.813, -8.114, 11.482], [1.419, -5.679, 11.484], [0.002, -3.246, 11.482], [-1.408, -0.806, 11.482], [0.002, -8.114, 11.481], [-5.618, -8.106, 11.484], [-4.194, -5.665, 13.476], [-5.616, -3.242, 13.474], [-7.047, -0.811, 13.472], [-1.386, -5.682, 13.468], [-2.801, -3.234, 13.471], [-4.236, -0.809, 13.468], [-2.818, -8.117, 13.469], [1.433, -5.679, 13.473], [0.007, -3.246, 13.471], [-1.412, -0.798, 13.468], [-0.001, -8.114, 13.466], [-5.615, -8.096, 13.473], [-2.788, -6.498, 14.443], [-4.205, -4.041, 14.45], [-5.638, -1.618, 14.445], [0.02, -6.498, 14.44], [-1.394, -4.059, 14.443], [-2.822, -1.6, 14.441], [-1.412, -8.926, 14.437], [-5.598, -6.48, 14.454], [-7.018, -4.059, 14.448], [-0.012, -1.618, 14.448], [1.405, -8.911, 14.44], [-4.222, -8.924, 14.446], [-4.172, -7.315, 15.423], [-5.595, -4.835, 15.422], [-7.058, -2.448, 15.416], [-1.378, -7.326, 15.41], [-2.786, -4.872, 15.392], [-4.228, -2.386, 15.416], [-2.849, -9.752, 15.416], [1.443, -7.286, 15.416], [0.017, -4.893, 15.41], [-1.424, -2.424, 15.392], [-0.01, -9.706, 15.408], [-5.645, -9.728, 15.419], [-0.657, -8.473, 17.4], [-4.182, -1.481, 17.414], [-1.663, -2.331, 17.435], [-2.512, -4.92, 17.433], [-3.258, -7.527, 17.412], [-3.865, -10.191, 17.422], [-5.072, -4.127, 17.43], [-5.9, -6.775, 17.428], [1.926, -9.457, 17.414], [-7.529, -3.084, 17.433], [0.038, -5.722, 17.416], [0.974, -7.602, 19.401], [0.237, -10.256, 19.372], [0.01, -1.382, 19.406], [-0.793, -4.035, 19.41], [-1.579, -6.711, 19.372], [-2.309, -9.362, 19.4], [-3.365, -3.197, 19.407], [-4.167, -5.849, 19.406], [-4.886, -8.485, 19.407], [-5.886, -2.285, 19.416], [-6.7, -4.939, 19.418], [-0.671, -8.483, 21.354], [-4.249, -1.4, 21.354], [-1.693, -2.286, 21.354], [-2.46, -4.942, 21.354], [-3.226, -7.598, 21.354], [-3.993, -10.254, 21.354], [-5.016, -4.056, 21.354], [-5.782, -6.712, 21.354], [1.885, -9.368, 21.354], [-7.571, -3.171, 21.354], [0.096, -5.827, 21.354], [0.99, -7.598, 23.3], [0.224, -10.254, 23.3], [-0.032, -1.4, 23.3], [-0.798, -4.056, 23.3], [-1.565, -6.712, 23.3], [-2.332, -9.368, 23.3], [-3.354, -3.171, 23.3], [-4.121, -5.827, 23.3], [-4.888, -8.483, 23.3], [-5.91, -2.286, 23.3], [-6.677, -4.942, 23.3]]}, "notes_on_the_results": {"known_limit": "There is no Hubbard U, and no spin unless the metal is a magnet, so the oxide's metal ions at the cut face may be poorly described. "}, "run_times": ["search of a film's placings with PET-MAD (140 atoms): 78 s on 16 vCPUs (Intel Xeon).", "r²SCAN+rVV10 relaxation of a slab, 5 runs (44 to 140 atoms): 41 to 494 s each on 16 vCPUs (AMD EPYC, Intel Xeon)."]}